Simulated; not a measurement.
{"formula": "MnBr2", "space_group": "R-3m", "property": "relaxed structure and formation energy", "method": {"name": "r²SCAN+U+rVV10 (U = 1.7 eV on Mn)", "program": "dft", "known_error": "On oxides and halides with a U in our tests, it missed measured formation enthalpies by 0.03 eV per atom and volumes by 2% on average. Its competing phases and elements may have used any of our builds. Put on one zero, their energies agreed within 0.13 meV per atom in nine of ten, but about one magnetic run in fifty ended in another state."}, "notes": ["A learned potential took the relaxation's first steps, and DFT finished it. No distortion of lower symmetry was looked for, except any that an order of spins or orbitals brings, so the crystal may be unstable against one.", "The energies of the metals with a U, and of O₂, F₂ and Cl₂, each have a shift that is fitted to measured formation enthalpies.", "The formation energy is relative to Mn's fitted energy and solid Br₂.", "Its gap is called direct or indirect in the zone of the magnetic cell, which is twice as large as the crystal's primitive cell and folds its bands.", "In our tests on five chlorides and bromides, the gap in r²SCAN with a U was up to 1.5 eV too narrow.", "r²SCAN+U+rVV10 can choose the wrong magnetic order, or give one to a crystal that really has none."], "caution": "Some of these results are doubtful; see the notes after them.", "values": {"formation_energy_eV_per_atom": -1.26, "energy_above_hull_meV_per_atom": 0, "band_gap_eV": 3.51, "gap_is_direct": false, "least_direct_gap_eV": 3.67, "density_g_per_cm3": 4.41, "volume_Å3_per_atom": 26.94, "magnetic_order": "antiferromagnetic", "kind_of_order_is_decided_in_this_method": true, "net_moment_μB_per_formula_unit": 0.0, "dimensions_of_bonding": 2, "is_polar": false, "nearest_neighbours_Å": {"Mn–Br": 2.7}, "neighbours": {"Mn": "6 Br at 2.70 Å [MnBr₆ octahedron]", "Br": "3 Mn at 2.70 Å"}, "shortest_distances_of_other_pairs_Å": {"Mn–Mn": 3.86}, "lowest_mixture_of_other_formulas": [{"formula": "Mn3Br7", "space_group": "P-1", "share_of_atoms": 0.952, "formation_energy_eV_per_atom": -1.03, "structure_is_by_analogy": true}, {"formula": "Mn", "share_of_atoms": 0.048}], "energy_above_that_mixture_meV_per_atom": -279}, "measured": ["Measured on MnBr2 (P-3m1): band gap 4.4 eV (film, 1 layer, 1.7 K, scanning tunnelling spectroscopy).", "Measured on MnBr2 (P-3m1): band gap 5.1 eV (film, 2 layers, 1.7 K, scanning tunnelling spectroscopy).", "Measured on MnBr2 (CdI2 type, P-3m1): density 4.385 g/cm³ (298 K, pycnometry in toluene).", "Measured on MnBr2 (P-3m1): density 4.385 g/cm³ (298 K, specific gravity 25/4 C).", "Measured on MnBr2 (hexagonal, P-3m1): density 4.39 g/cm³.", "Measured on MnBr2 (P-3m1): formation enthalpy -92 kcal/mol (298 K, from Mn(s) and liquid Br2, evaluated from literature data).", "Measured on MnBr2 (hexagonal, P-3m1): formation enthalpy -1.33 eV/atom (298 K)."], "structure": {"cell": {"a": 3.862, "c": 18.772}, "sites": [["Mn", "3a", 0, 0, 0], ["Br", "6c", 0, 0, 0.2525]], "relaxed_in": "r²SCAN+U+rVV10 (U = 1.7 eV on Mn)", "before_relaxation": {"source": "a calculated one from the Materials Project", "space_group": "R-3m", "cell": {"a": 3.875, "c": 19.81}, "sites": [["Mn", "3a", 0, 0, 0], ["Br", "6c", 0, 0, 0.2574]]}}, "notes_on_the_results": {"notes": ["The hull is built from a list of measured and predicted phases of these elements, in the same method. Most of those were relaxed by a learned potential and then loosely by DFT, which in a few left the potential's cell as it was. Where a further search of such a phase's structure and magnetic order ended lower and lowers the hull, that result counts.", "Through its 6 Br, Mn shares edges with 6 Mn.", "The strongest bonds, judged by their lengths, form layers, and the shortest contact between those is Br–Br at 3.92 Å.", "Another structure of this formula, in space group P-3m1, is level with the crystal, and has nearly the same volume.", "The relaxed crystal is itself among the listed phases, one from the Materials Project, and the Materials Project or the COD lists a sample in its space group.", "The lowest calculated mixture of competing phases rests on the fitted energy of Mn, with which that metal's compounds are usually off by 0.1 eV for each of its atoms, and seldom by over 0.3. Alloys and other metal-rich compounds of Mn are left out in r²SCAN+U+rVV10, and one of them might lower the mixture.", "Occupations of the d shells' natural orbitals, out of 1 for each spin, with U = 1.7 eV on Mn: Mn, majority 1.00 × 5 and minority 0.10 × 2, 0.02 × 3."]}, "run_times": {"relaxation_and_ground_state": ["r²SCAN+U+rVV10 single point, 8 runs (spin-polarised): from 5 s (3 atoms, 108 k-points) to 6 s (3 atoms, 256 k-points, light settings) on 4 vCPUs (AMD EPYC), summing to 44 s.", "r²SCAN+U+rVV10 single point, 2 runs (12 atoms, 64 k-points, spin-polarised, light settings): 7 s each on 16 vCPUs (AMD EPYC).", "r²SCAN+U+rVV10 relaxation, 3 runs (3 atoms, spin-polarised): from 6 s (108 k-points, 2 steps) to 11 s (500 k-points, 3 steps) on 4 vCPUs (AMD EPYC), summing to 25 s.", "r²SCAN+U+rVV10 relaxation, 2 runs (spin-polarised): 6 s (3 atoms, 512 k-points, 3 steps) and 7 s (6 atoms, 256 k-points, 5 steps) on 16 vCPUs (AMD EPYC).", "r²SCAN+U+rVV10 single point with band energies (6 atoms, 256 k-points, bands at 59 k-points, spin-polarised): 6 s on 16 vCPUs (AMD EPYC).", "r²SCAN+U+rVV10 single point with band energies (6 atoms, 256 k-points, bands at 15 k-points, spin-polarised): 11 s on 4 vCPUs (AMD EPYC).", "Together these used 14 vCPU-minutes."]}}